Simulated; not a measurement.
{"formula": "TcO2", "space_group": "P2_1/c", "property": "relaxed structure and formation energy", "method": {"name": "r²SCAN", "program": "dft", "known_error": "On oxides and halides in our tests, it missed measured formation enthalpies by 0.07 eV per atom and volumes by 1% on average. Its competing phases and elements may have used any of our builds. Put on one zero, their energies agreed within 0.13 meV per atom in nine of ten, but about one magnetic run in fifty ended in another state."}, "notes": ["A learned potential took the relaxation's first steps, and DFT finished it. No distortion of lower symmetry was looked for, except any that an order of spins or orbitals brings, so the crystal may be unstable against one.", "The hull is built from a list of measured and predicted phases of these elements, in the same method. Most of those were relaxed by a learned potential and then loosely by DFT, which in a few left the potential's cell as it was.", "In our tests the cohesive energies of 22 transition metals missed by 0.4 eV per atom on average, and a compound carries its elements' errors in proportion.", "The density takes Tc's mass number as 98.", "A label such as O1 counts that element's sites, in the structure's order.", "The formation energy is relative to hcp Tc and O₂ molecules.", "Technetium has no stable isotope, so this crystal is radioactive.", "Its gap is called direct or indirect in the zone of the magnetic cell, which is twice as large as the crystal's primitive cell and folds its bands.", "r²SCAN can choose the wrong magnetic order, or give one to a crystal that really has none."], "caution": "Some of these results are doubtful; see the notes after them.", "values": {"formation_energy_eV_per_atom": -1.667, "energy_above_hull_meV_per_atom": 0, "cohesive_energy_eV_per_atom": 5.65, "band_gap_eV": 0.45, "gap_is_direct": false, "least_direct_gap_eV": 0.55, "density_g_per_cm3": 6.67, "volume_Å3_per_atom": 10.79, "magnetic_order": "antiferromagnetic", "kind_of_order_is_decided_in_this_method": true, "net_moment_μB_per_formula_unit": 0.0, "dimensions_of_bonding": 3, "is_polar": false, "nearest_neighbours_Å": {"Tc–O": 1.96}, "neighbours": {"Tc": "6 O at 1.96 to 2.02 Å and 1 Tc at 2.62 Å [TcO₆ octahedron, angles 80 to 97°]", "O1": "3 Tc (1 at 1.96, 1 at 1.98 and 1 at 1.99 Å)", "O2": "3 Tc (1 at 2.00 and 2 at 2.02 Å)"}, "lowest_mixture_of_other_formulas": [{"formula": "Tc2O5", "space_group": "C2/c", "share_of_atoms": 0.933, "formation_energy_eV_per_atom": -1.537, "structure_is_from": "Alexandria"}, {"formula": "Tc", "share_of_atoms": 0.067}], "energy_above_that_mixture_meV_per_atom": -233}, "measured": ["The measured enthalpy of formation is −1.582 ± 0.021 eV per atom, by solution calorimetry, taken here to be of the form with space group P2_1/c (quoted by Lemire and Jobe, 1996).", "A measured enthalpy of formation is usually for about 298 K, and from the elements in their standard states. It includes zero-point motion and the heat that the compound and its elements take up from 0 K, which a calculated formation energy leaves out.", "Measured: density 6.9 g/cm³.", "Measured: formation enthalpy -103.4 kcal/mol (298 K).", "Measured: formation enthalpy -103.5 kcal/mol (298 K).", "Measured: formation enthalpy -434.3 kJ/mol (298 K)."], "structure": {"cell": {"a": 5.508, "b": 4.804, "c": 5.533, "beta": 117.84}, "sites": [["Tc", "4e", 0.2375, 0.0079, 0.2208], ["O", "4e", 0.1139, 0.7015, 0.3791], ["O", "4e", 0.3938, 0.1839, 0.5944]], "relaxed_in": "r²SCAN", "before_relaxation": {"source": "a calculated one from the Materials Project", "space_group": "P2_1/c", "cell": {"a": 5.493, "b": 4.789, "c": 5.542, "beta": 118.51}, "sites": [["Tc", "4e", 0.2349, 0.0054, 0.2199], ["O", "4e", 0.1083, 0.7113, 0.3778], ["O", "4e", 0.3953, 0.1911, 0.5904]]}}, "notes_on_the_results": {"notes": ["Through its 6 O, Tc shares edges with 2 Tc, and corners with 8 Tc (Tc–O–Tc 129 to 140°).", "Another structure of this formula, one built by analogy with a form of ReO₂, in space group Pbcn, lies 2 meV per atom below the crystal, which counts as a tie, and its volume is about 5% smaller.", "The relaxed crystal is itself among the listed phases, one from the Materials Project, and the Materials Project or the COD lists a sample in its space group.", "Without a U, the gap in r²SCAN of a compound with moments on an open d shell can be several times too narrow."]}, "run_times": {"relaxation_and_ground_state": ["r²SCAN single point, 3 runs (12 atoms): from 5 s (216 k-points, light settings) to 14 s (72 k-points, spin-polarised) on 4 vCPUs (AMD EPYC), summing to 27 s.", "r²SCAN single point, 25 runs (spin-polarised): from 5 s (12 atoms, 216 k-points, light settings) to 32 s (12 atoms, 756 k-points) on 16 vCPUs, summing to 4.5 min.", "r²SCAN relaxation, 8 runs (spin-polarised): from 12 s (12 atoms, 288 k-points, 7 steps) to 40 s (12 atoms, 300 k-points, 9 steps) on 16 vCPUs (AMD EPYC), summing to 3.6 min.", "r²SCAN single point (12 atoms, 216 k-points, spin-polarised, light settings): 2.2 min on 16 vCPUs (AMD EPYC).", "r²SCAN single point, 2 runs (12 atoms, 64 k-points, spin-polarised): 9 s each on 4 vCPUs (AMD EPYC).", "r²SCAN relaxation, 3 runs (12 atoms, spin-polarised): from 22 s (288 k-points, 7 steps) to 31 s (256 k-points, 6 steps) on 16 vCPUs (AMD EPYC), summing to 76 s.", "r²SCAN single point with band energies, 3 runs (24 atoms, 150 k-points, spin-polarised): from 14 s (bands at 17 k-points) to 33 s (bands at 163 k-points) on 16 vCPUs (AMD EPYC), summing to 69 s.", "Together these used 3.4 vCPU-hours."]}}